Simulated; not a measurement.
{"formula": "Ca2Au2Ga", "space_group": "C2/m", "property": "relaxed structure and formation energy", "method": {"name": "r²SCAN", "program": "our DFT code", "known_error": "On alloys and other crystals with few anions or none in our tests, it missed measured formation enthalpies by 0.05 eV per atom and volumes by 1.5% on average. Its competing phases and elements may have used any of our builds. Put on one zero, their energies agreed within 0.13 meV per atom in nine of ten, but about one magnetic run in fifty ended in another state."}, "notes": ["A learned potential took the relaxation's first steps, and DFT finished it. No distortion of lower symmetry was looked for, except any that an order of spins or orbitals brings, so the crystal may be unstable against one.", "The values with spin–orbit coupling rest on a further run, with no atom moved. All the others leave it out. In our tests on six compounds, our DFT code and VASP differed by 0.01 eV per atom on average in the coupling's effect on the formation energy.", "The hull is built from a list of measured and predicted phases of these elements, in the same method. Most of those were relaxed by a learned potential and then loosely by DFT, which in a few left the potential's cell as it was.", "In our tests the cohesive energies of 22 transition metals missed by 0.4 eV per atom on average, and a compound carries its elements' errors in proportion.", "The states at the Fermi level are averaged over about 0.1 eV.", "A label such as Ca1 counts that element's sites, in the structure's order.", "The formation energy is relative to fcc Ca, fcc Au and α-Ga."], "structure": {"cell": {"a": 10.92, "b": 4.429, "c": 10.853, "beta": 117.61}, "sites": [["Ca", "4i", 0.005, 0, 0.3354], ["Ca", "4i", 0.1902, 0, 0.1092], ["Au", "4i", 0.3503, 0, 0.4312], ["Au", "4i", 0.4802, 0, 0.1199], ["Ga", "4i", 0.2823, 0, 0.646]], "relaxed_in": "r²SCAN", "before_relaxation": {"source": "a calculated one from the Alexandria database", "space_group": "C2/m", "cell": {"a": 11.236, "b": 4.357, "c": 11.008, "beta": 117.54}, "sites": [["Ca", "4i", 0.0005, 0, 0.3336], ["Ca", "4i", 0.188, 0, 0.1081], ["Au", "4i", 0.353, 0, 0.4309], ["Au", "4i", 0.4752, 0, 0.1187], ["Ga", "4i", 0.2878, 0, 0.6474]]}}, "values": {"formation_energy_eV_per_atom": -0.758, "energy_above_hull_meV_per_atom": 49, "cohesive_energy_eV_per_atom": 3.53, "band_gap_eV": 0.0, "states_at_fermi_level_per_eV_per_atom": 0.6, "unenhanced_sommerfeld_coefficient_mJ_per_K2_per_mol_of_atoms": 1.4, "density_g_per_cm3": 7.77, "volume_Å3_per_atom": 23.26, "magnetic_order": "none", "formation_energy_with_spin_orbit_eV_per_atom": -0.776, "band_gap_with_spin_orbit_eV": 0.0, "states_at_fermi_level_with_spin_orbit_per_eV_per_atom": 0.55, "dimensions_of_bonding": 3, "is_polar": false, "nearest_neighbours_Å": {"Au–Ga": 2.57, "Ca–Au": 3.1}, "neighbours": {"Ca1": "7 Au at 3.14 to 3.42 Å, 4 Ga (2 at 3.15, 1 at 3.24 and 1 at 3.33 Å) and 4 Ca (1 at 3.62, 1 at 3.84 and 2 at 3.86 Å)", "Ca2": "6 Au at 3.10 to 3.23 Å, 2 Ga at 3.36 Å and 6 Ca at 3.71 to 3.89 Å", "Au1": "3 Ga (2 at 2.57 and 1 at 2.75 Å), 1 Au at 2.90 Å and 6 Ca at 3.10 to 3.42 Å", "Au2": "1 Ga at 2.66 Å, 1 Au at 2.83 Å and 7 Ca at 3.11 to 3.23 Å", "Ga": "4 Au (2 at 2.57, 1 at 2.66 and 1 at 2.75 Å) and 6 Ca at 3.15 to 3.36 Å"}, "shortest_distances_of_other_pairs_Å": {"Ga–Ga": 3.66}, "lowest_mixture_of_other_formulas": [{"formula": "CaAuGa", "space_group": "Imm2", "share_of_atoms": 0.6, "formation_energy_eV_per_atom": -0.776, "structure_is_by_analogy": true}, {"formula": "CaAu", "space_group": "P2_1/m", "share_of_atoms": 0.4, "formation_energy_eV_per_atom": -0.853, "structure_is_by_analogy": true}], "energy_above_that_mixture_meV_per_atom": 49}, "notes_on_the_results": {"notes": ["The CaAuGa in the mixture lies 7 meV per atom below a measured form, which is in space group Pnma (COD 1510615).", "Another structure of this formula, one built by analogy with a form of Ca₂Cu₂Ga, in space group Immm, lies 22 meV per atom above the crystal.", "No lower state came from starting with parallel spins."]}, "run_times": {"relaxation_and_ground_state": ["The learned potential PET-MAD, first guess at the structure, which DFT may not use (10 atoms): 18 s on 4 vCPUs (AMD EPYC).", "Our DFT code, r²SCAN single point, 2 runs (10 atoms): 12 s (128 k-points, light settings) and 24 s (50 k-points, spin-polarised) on 4 vCPUs (AMD EPYC).", "Our DFT code, r²SCAN single point, 3 runs (10 atoms): from 8 s (128 k-points, spin-polarised, light settings) to 14 s (450 k-points) on 16 vCPUs (AMD EPYC), summing to 31 s.", "Our DFT code, r²SCAN relaxation (10 atoms, 196 k-points, 5 steps): 13 s on 16 vCPUs (AMD EPYC).", "Our DFT code, r²SCAN single point with band energies (10 atoms, 240 k-points, bands at 278 k-points): 27 s on 16 vCPUs (AMD EPYC).", "Our DFT code, r²SCAN single point with density of states (10 atoms, 100 k-points, 800-point k-mesh for the density of states): 23 s on 16 vCPUs (AMD EPYC).", "Our DFT code, r²SCAN+SOC single point with density of states (10 atoms, 100 k-points, 800-point k-mesh for the density of states): 62 s on 16 vCPUs (AMD EPYC).", "Together these used 45 vCPU-minutes."]}}